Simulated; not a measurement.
{"formula": "In3AlN4", "space_group": "Cm", "property": "point defect", "of": {"defect": "interstitial H"}, "method": {"name": "HSE06 supercell at one k-point, with the atoms held where r²SCAN left them after a search in PBEsol, and corrected for its size", "program": "VASP 6.6.1, with our DFT code for the band gap and the permittivities, and pydefect 0.10.1 for the correction", "known_error": "Hydrogen's levels were 0.09 eV from measured ones on average in eight semiconductors."}, "notes": ["Charges from +1 to −1 were calculated, in a supercell of 72 atoms whose images lie 10.3 Å apart. There, at one mean-value k-point, away from Γ, VASP relaxed twelve defect structures with PBEsol, and then, with r²SCAN, the best at each charge that the defect held. A relaxation stops, often at its first step in the second functional, once it is predicted to gain under 4 meV more in the first or 8 meV in the second, and that gain is counted. One that runs out of steps may have up to 50 meV left. The size correction (after Kumagai and Oba) uses a static permittivity of 11.2 to 12.2 by axis.", "Only its likeliest places were calculated, so a lower one may have been missed. Only the nearest neighbours are listed, so longer bonds may be left out.", "A shallow level's depth isn't the hybrid's own, since the model takes its mass and permittivity from the study in r²SCAN."], "caution": "Some of these results are doubtful; see the notes after them.", "values": {"host_band_gap_eV": 1.41, "stable_charges": [1, 0], "transition_levels": [{"charges": "+1/0", "above_valence_band_eV": 1.4, "below_conduction_band_eV": 0.01, "kind": "shallow donor"}]}, "structure": {"cell": {"a": 12.596, "b": 3.421, "c": 5.952, "beta": 117.86}, "sites": [["In", "2a", 0, 0, 0], ["In", "2a", 0.2424, 0, 0.9055], ["In", "2a", 0.4867, 0, 0.4897], ["Al", "2a", 0.7442, 0, 0.4169], ["N", "2a", 0.1964, 0, 0.2227], ["N", "2a", 0.4326, 0, 0.0973], ["N", "2a", 0.6818, 0, 0.6555], ["N", "2a", 0.9157, 0, 0.5901]], "relaxed_in": "r²SCAN", "starting_structure": "an ordered model of a disordered alloy, made by putting other elements into a structure from the Materials Project or the Crystallography Open Database and relaxing it with the learned potential PET-OMat"}, "ground_state": {"method": "r²SCAN", "program": "our DFT code", "energy_above_hull_meV_per_atom": 69, "magnetic_order": "none"}, "notes_on_the_results": {"notes": ["VASP then ran HSE06 on two of the defect's structures and on the perfect cell, with the atoms held. Those are the states that were stable in r²SCAN or might become so, and the hybrid hasn't tested any other charge. The valence-band top is the perfect cell's highest level, moved by r²SCAN's step from its k-point to the true top, and the gap of 1.4 eV is HSE06's by our DFT code.", "As the Fermi level rises through the gap, the defect's charge goes from +1 to 0. (+1/0) is shallow: no deeper state of its electron was found, and a hydrogen-like model with a calculated band mass of 0.13 free-electron masses binds it by roughly 0.013 eV. No negative state was found to be stable in the gap.", "Counting from the valence-band top, the study from r²SCAN's energies, in the same gap, has (+1/0) shallow, about 0.013 eV from the conduction-band bottom by a hydrogen-like model.", "At a charge of +1, it has 1 N at 1.04 Å.", "In HSE06 some of the charge is in a band at a charge of 0, so that state is left out.", "These further numbers aren't settled. A state at a charge of 0 isn't counted, since some of the charge is in a band. If it is counted, then by HSE06's own states, at +1 and 0, (+1/0) lies 0.77 eV inside the conduction band. The energy of so spread an electron depends on the cell. At its one k-point, the perfect crystal's lowest empty level lies 1.07 eV above the conduction-band bottom, and the electron gains up to 0.13 eV by exchange with itself.", "The remaining notes are on the crystal's structure and ground state.", "At its size, the gap in r²SCAN is typically 20 to 40% too narrow, by our tests, and can be under half the real one."]}, "run_times": {"this_property": ["Our DFT code, r²SCAN single point (8 atoms, 80 k-points): 5 s on 4 vCPUs (AMD EPYC).", "Our DFT code, HSE06 single point (8 atoms, 135 k-points): 39 s on 16 vCPUs (AMD EPYC).", "Our DFT code, r²SCAN single point with band energies (8 atoms, 225 k-points, bands at 4 k-points): 9 s on 4 vCPUs (AMD EPYC).", "Our DFT code, r²SCAN DFPT Γ-point phonons, permittivity and Born charges with their ground state (8 atoms, 384 k-points, 384-point k-mesh for the density and further k-points of its own for the field's response): 61 s on 16 vCPUs (AMD EPYC).", "pydefect, finite-size charge corrections, 13 runs: 2 s each on 4 vCPUs (Intel Xeon), summing to 26 s.", "Its runs, timed or not, include those on the perfect crystal, and the semilocal search for the defect's structures."]}}